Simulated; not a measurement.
{"formula": "AgVTeO5", "space_group": "P2_1/c", "property": "relaxed structure and formation energy", "method": {"name": "r²SCAN", "program": "dft", "known_error": "On oxides and halides in our tests, it missed measured formation enthalpies by 0.07 eV per atom and volumes by 1% on average. Its competing phases and elements may have used one too. Put on one zero, their energies agreed within 0.13 meV per atom in nine of ten, but about one magnetic run in fifty ended in another state."}, "notes": ["The values with spin–orbit coupling rest on a further run, with no atom moved. All the others leave it out.", "The hull is built from a list of measured and predicted phases of these elements, in the same method. Most of those were relaxed by a learned potential and then loosely by DFT, which in a few left the potential's cell as it was.", "In our tests the cohesive energies of 22 transition metals missed by 0.4 eV per atom on average, and a compound carries its elements' errors in proportion.", "A label such as O1 counts that element's sites, in the structure's order.", "The formation energy is relative to fcc Ag, bcc V, trigonal Te and O₂ molecules.", "Our list of phases has no other structure of this formula, so none was compared.", "r²SCAN puts Cu's and Ag's filled d levels too high, so such a compound's gap is typically 0.8 to 1.5 eV too narrow, and can close."], "values": {"formation_energy_eV_per_atom": -1.557, "energy_above_hull_meV_per_atom": 0, "cohesive_energy_eV_per_atom": 4.56, "band_gap_eV": 2.64, "gap_is_direct": false, "least_direct_gap_eV": 2.72, "density_g_per_cm3": 5.47, "volume_Å3_per_atom": 13.91, "magnetic_order": "none", "formation_energy_with_spin_orbit_eV_per_atom": -1.549, "band_gap_with_spin_orbit_eV": 2.6, "least_direct_gap_with_spin_orbit_eV": 2.65, "dimensions_of_bonding": 3, "is_polar": false, "nearest_neighbours_Å": {"V–O": 1.65, "Te–O": 1.92, "Ag–O": 2.36}, "neighbours": {"Ag": "7 O at 2.36 to 2.81 Å [1 more O at 3.10 Å]", "V": "4 O at 1.65 to 1.82 Å [VO₄ tetrahedron, uneven bonds]", "Te": "4 O at 1.92 to 2.12 Å", "O1": "2 Te at 1.92 and 2.12 Å (103° apart) and 2 Ag at 2.55 and 2.75 Å", "O2": "1 V at 1.66 Å and 2 Ag at 2.44 and 2.81 Å", "O3": "1 V at 1.82 Å, 1 Te at 1.93 Å (V–O–Te 125°) and 1 Ag at 2.80 Å", "O4": "1 V at 1.77 Å and 1 Te at 2.08 Å (V–O–Te 140°)", "O5": "1 V at 1.65 Å and 2 Ag at 2.36 and 2.38 Å"}, "shortest_distances_of_other_pairs_Å": {"Ag–V": 3.37, "Ag–Ag": 3.49, "V–V": 3.84}, "lowest_mixture_of_other_formulas": [{"formula": "AgVO3", "space_group": "Cm", "share_of_atoms": 0.625, "formation_energy_eV_per_atom": -1.854, "structure_is_from": "the Materials Project"}, {"formula": "TeO2", "space_group": "P4_32_12", "share_of_atoms": 0.375, "formation_energy_eV_per_atom": -1.056, "structure_is_from": "the Materials Project"}], "energy_above_that_mixture_meV_per_atom": -2}, "structure": {"cell": {"a": 5.73, "b": 11.64, "c": 6.83, "beta": 102.21}, "sites": [["Ag", "4e", 0.1982, 0.2181, 0.1971], ["V", "4e", 0.3199, 0.6221, 0.5854], ["Te", "4e", 0.2436, 0.5602, 0.101], ["O", "4e", 0.1246, 0.0895, 0.5164], ["O", "4e", 0.1367, 0.7113, 0.6685], ["O", "4e", 0.1601, 0.5503, 0.3593], ["O", "4e", 0.4363, 0.5216, 0.7762], ["O", "4e", 0.4605, 0.1963, 0.9761]], "relaxed_in": "r²SCAN", "before_relaxation": {"source": "a calculated one from the Materials Project", "space_group": "P2_1/c", "cell": {"a": 5.948, "b": 11.543, "c": 6.901, "beta": 102.69}, "sites": [["Ag", "4e", 0.1982, 0.2085, 0.1905], ["V", "4e", 0.3207, 0.6207, 0.5882], ["Te", "4e", 0.2405, 0.5605, 0.0972], ["O", "4e", 0.1237, 0.0921, 0.5127], ["O", "4e", 0.1359, 0.7076, 0.6745], ["O", "4e", 0.1653, 0.5476, 0.3583], ["O", "4e", 0.4385, 0.5162, 0.7799], ["O", "4e", 0.4686, 0.2027, 0.968]]}}, "notes_on_the_results": {"notes": ["DFT reaches this structure both by itself and after a learned potential has taken the relaxation's first steps. No distortion of lower symmetry was looked for, except any that an order of spins or orbitals brings, so the crystal may be unstable against one.", "Its formula gives only the ratio of its atoms. Judged by their distances, some form Te2O6 groups.", "Through its 7 O, Ag shares faces with 2 Ag, edges with 1 V and 1 Te, and corners with 3 V and 3 Te. Through its 4 O, V shares an edge with 1 Ag, and corners with 3 Ag and 2 Te. Through its 4 O, Te shares edges with 1 Ag and 1 Te, and corners with 3 Ag and 2 V.", "The relaxed crystal is itself among the listed phases, one from the Materials Project, and the Materials Project or the COD lists a sample in its space group.", "No moments survive from a start with parallel spins.", "The band gap is indirect, from Γ to a point near k = (0.19, 0.05, 0.41). The least direct gap lies at a point near k = (0.19, 0, 0.33). Here k is in the reciprocal axes of the conventional cell."]}, "run_times": {"relaxation_and_ground_state": ["The learned potential PET-OMat, first guess at the structure, which DFT may not use (32 atoms): 9 s on 4 vCPUs (AMD EPYC).", "r²SCAN single point, 3 runs (32 atoms): from 16 s (108 k-points) to 22 s (24 k-points, spin-polarised) on 16 vCPUs (AMD EPYC), summing to 55 s.", "r²SCAN single point (32 atoms, 20 k-points): 20 s on 4 vCPUs (AMD EPYC).", "r²SCAN relaxation, 2 runs (32 atoms): 11 s (20 k-points, 7 steps) and 27 s (24 k-points, 10 steps) on 16 vCPUs (AMD EPYC).", "r²SCAN single point with band energies, 3 runs (32 atoms, 24 k-points): from 18 s (bands at 49 k-points) to 23 s (bands at 81 k-points) on 16 vCPUs (AMD EPYC), summing to 59 s.", "r²SCAN+SOC single point with band energies (32 atoms, 20 k-points, bands at 13 k-points): 39 s on 16 vCPUs (AMD EPYC).", "Together these used 53 vCPU-minutes."]}}